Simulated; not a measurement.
{"formula": "C12H18CuN4O4", "space_group": "P2_1", "property": "Bader charges", "method": {"name": "r²SCAN+rVV10, with Bader's analysis of the density", "program": "our DFT code", "known_error": "In our tests on over 100 crystals, our DFT code's and VASP's mean charges of an element differed by 0.01 e in the median, and by about 0.3 e at most, in perchlorates, where our DFT code's match a calculation with all the electrons."}, "notes": ["Sites are numbered by element in the order of the structure's list, and are given only where an element's atoms differ by 0.05 e or more.", "A Bader charge is not an oxidation state: in a salt it's usually smaller, and in an alloy it also counts how the atoms share the space.", "Our own script averages the atoms' charges, and gives any maximum of the density on a bond between two like atoms of a non-metal or metalloid to those atoms.", "The remaining notes are on the crystal's structure and ground state.", "r²SCAN binds monovalent Cu in oxides too weakly against divalent Cu and the metal, by about 0.1 eV for each Cu atom in our test against measurement. So it makes Cu₂O unstable against CuO and Cu, though the real one is stable.", "Without a U, the gap in r²SCAN+rVV10 of a compound with moments on an open d shell can be several times too narrow.", "r²SCAN+rVV10 can choose the wrong magnetic order, or give one to a crystal that really has none."], "caution": "The crystal's structure or ground state is in some doubt; see the notes after the results.", "values": {"mean_charges_e": {"N": -1.23, "H": 0.23, "Cu": 1.08, "C": 0.4, "O": -1.27}, "charges_of_unlike_sites_e": {"N1": -1.1, "N2": -1.12, "N3": -1.35, "N4": -1.35, "H1": 0.44, "H2": 0.06, "H3": 0.47, "H4": 0.06, "H5": 0.06, "H6": 0.04, "H7": 0.07, "H8": 0.04, "H9": 0.05, "H10": 0.62, "H11": 0.04, "H12": 0.63, "H13": 0.06, "H14": 0.65, "H15": 0.06, "H16": 0.07, "H17": 0.07, "H18": 0.62, "C1": 1.5, "C2": 0.31, "C3": 0.29, "C4": 0.31, "C5": 1.5, "C6": 0.32, "C7": -0.05, "C8": 0.39, "C9": -0.05, "C10": 0.39, "C11": -0.02, "C12": -0.04}, "mean_basin_volumes_Å3": {"N": 11.9, "H": 5.1, "Cu": 10.7, "C": 8.5, "O": 18.5}}, "structure": {"cell": {"a": 6.645, "b": 10.286, "c": 9.846, "beta": 102.84}, "sites": [["N", "2a", 0.0068, 0, 0.4155], ["N", "2a", 0.0692, 0.6258, 0.8509], ["N", "2a", 0.219, 0.9644, 0.0923], ["N", "2a", 0.2991, 0.8599, 0.3332], ["H", "2a", -0.0062, 0.0742, 0.4819], ["H", "2a", 0.0497, 0.3226, 0.4865], ["H", "2a", 0.0477, 0.7239, 0.8584], ["H", "2a", 0.1131, 0.6478, 0.0697], ["H", "2a", 0.173, 0.9086, 0.5965], ["H", "2a", 0.1935, 0.3994, 0.7439], ["H", "2a", 0.2562, 0.5213, 0.0188], ["H", "2a", 0.2407, 0.6924, 0.7114], ["H", "2a", 0.2256, 0.0916, 0.8076], ["H", "2a", 0.3023, 0.5203, 0.3686], ["H", "2a", 0.3197, 0.4752, 0.6247], ["H", "2a", 0.191, 0.4326, 0.2463], ["H", "2a", 0.2904, 0.2041, 0.0371], ["H", "2a", 0.3555, 0.2775, 0.3608], ["H", "2a", 0.387, 0.5976, 0.8469], ["H", "2a", 0.4146, 0.1585, 0.6297], ["H", "2a", 0.446, 0.8774, 0.9087], ["H", "2a", 0.5111, 0.1689, 0.4272], ["Cu", "2a", 0.1721, 0.0259, 0.2677], ["C", "2a", 0.0558, 0.9714, 0.9874], ["C", "2a", 0.0794, 0.8809, 0.4944], ["C", "2a", 0.1061, 0.5699, 0.9928], ["C", "2a", 0.1968, 0.487, 0.6816], ["C", "2a", 0.2135, 0.7963, 0.4222], ["C", "2a", 0.2367, 0.6059, 0.775], ["C", "2a", 0.3401, 0.1683, 0.8313], ["C", "2a", 0.3662, 0.8649, 0.1079], ["C", "2a", 0.3756, 0.2314, 0.9596], ["C", "2a", 0.4066, 0.8039, 0.2403], ["C", "2a", 0.4484, 0.2042, 0.7311], ["C", "2a", 0.4758, 0.8289, 0.009], ["O", "2a", 0.0234, 0.9049, 0.8774], ["O", "2a", 0.2338, 0.6773, 0.4537], ["O", "2a", 0.3144, 0.4375, 0.3235], ["O", "2a", 0.3736, 0.1824, 0.3691]], "relaxed_in": "r²SCAN+rVV10", "starting_structure": "a measured one from the Crystallography Open Database"}, "ground_state": {"method": "r²SCAN+rVV10", "program": "our DFT code", "energy_above_hull_meV_per_atom": 167, "magnetic_order": "antiferromagnetic", "kind_of_order_is_decided_in_this_method": false}, "notes_on_the_results": {"notes": ["The remaining notes are on the crystal's structure and ground state.", "The magnetic order is undecided, since the lowest states are too close to rank with confidence.", "The gap depends on the order: in r²SCAN+rVV10 and on the same k-points, another state, with a net moment of 1.0 μB per formula unit, has a gap that is 0.11 eV narrower."]}, "run_times": {"this_property": ["Our DFT code, r²SCAN+rVV10 single point with Bader charges (78 atoms, 60 k-points, spin-polarised): 4.6 min on 16 vCPUs (Intel Xeon)."]}}